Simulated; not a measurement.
{"step": "CH3C(CH)CH2* → CH3C(CH)CH* + H*", "face": "RhAl(110)", "about": "Part of a network of reactions for the thermal atomic layer deposition of RhAl on itself. The slab was cut from the crystal at rev-vdW-DF2's lattice (a = 2.990 Å), and is 6.4 Å thick, with its lowest 50% of atoms held and Al and Rh outermost. In rev-vdW-DF2 it had the lowest surface energy of 8 endings of 5 low-index faces that aren't polar, each in its smallest cell, at chemical potentials midway between those of the film's equilibria with its two neighbouring solids. In rev-vdW-DF2's tests of this slab with Cl, CO and an adatom, a finer k-mesh than the energies' moved an energy of adsorption by up to 0.04 eV (2.3%), a wider cell (where the site was the same) by 0.009 eV (0.5%), and more held layers by 0.06 eV (3.7%), where the percentages are of those energies' mean size.", "method": "Plane-wave PAW DFT in our DFT code. rev-vdW-DF2 made the structures and vibrations, from starts that learned potentials proposed, and r²SCAN+rVV10, optB88-vdW and RPBE are single points on those structures. optB88-vdW is close kin to rev-vdW-DF2, so their agreement shows little, and RPBE has no dispersion, so it binds large fragments too weakly. A star marks what is adsorbed. Each fragment is alone in its cell on a clean face, where a film that grows is crowded and rough. Energies are electronic, with no zero-point energy unless they say so. The slab is Al32Rh32, with its lowest 32 atoms held, in a cell of 1.01 nm² by 25 Å, with a dipole correction. Its k-mesh is 2×2 shifted for structures and 3×3 for energies, which are extrapolated from a Gaussian smearing of 0.2 eV. Each energy had a search for lower electronic states. rev-vdW-DF2's also tested for a magnet, and the other methods have spin only where it found one. Wavenumbers are with the slab held still, so by the reduced mass the stretch of a bond to one of its atoms is too low, by up to about half where that atom is much the lighter. Reactants and products are each at their lowest found, and apart, from runs that aren't among those timed here. Atoms count as bonded within 1.22 times the sum of their covalent radii plus 0.1 Å, and hollows of different stacking aren't told apart.", "search": "The learned potential PET-MAD began 18 scans and 40 guesses with the bonds half made, and refined the lowest, which it also tried at 24 other places. Another learned potential climbed from 32 copies of the lowest tops. DFT tried 4 of the lowest paths, and a lower one may exist. Moves between sites and conformers are taken to be faster than the step. One calculator jumped between all these structures, which is the likely cause of any warning on its trajectory's energy.", "known_errors": ["Against 15 barriers of small molecules on Ru, Rh, Ir and NiAl, derived from measurements (three are those of functionals that match molecular beams, one of them RPBE), the mean absolute error was 0.41 eV (46% of the mean size) in rev-vdW-DF2, 0.50 (55%) in r²SCAN+rVV10, 0.35 (39%) in optB88-vdW and 0.16 (18%) in RPBE. On average rev-vdW-DF2 put the 7 from the gas 0.56 eV (77%) too low, the 5 splittings on the surface 0.29 eV (31%) too low and the 3 recombinations 0.28 eV (22%) too high. In rev-vdW-DF2, 29 differences between them of over 0.2 eV (0.87 on average) were 58% off, and 86% had the right sign. So rev-vdW-DF2 missed our pass mark (0.2 eV and 25%, with differences under 50% off and 85% right in sign). RPBE met it. Trends between faces are barely tested. No measured case had a halogen, a precursor or a large ligand, or was on Mo or a silicide.", "A random 162 steps were searched again on PET-MAD alone, about three times as hard and from another seed. In rev-vdW-DF2 its top was over 0.1 eV lower (about 14% of a typical barrier) in 24, and that much higher in 11. Only 10 of the lower ones were converged saddles that lead to the products, and those were at most 0.5 eV lower.", "As a test of the program alone, VASP made r²SCAN+rVV10 single points on the same structures for 1099 steps of smaller fragments without spin. Its barriers differed from our DFT code's by a mean 0.004 eV (0.6% of their mean size), and by at most 0.03."], "outcome": "The top is a saddle that was converged on DFT's forces, with a negative curvature along its mode. DFT relaxations from its two sides gave the structures before and after it. Those could stop at 0.05 eV/Å, so either may be a shelf and no true minimum.", "top_above_the_reactants_eV": {"rev-vdW-DF2": 0.57, "r²SCAN+rVV10": 0.59, "optB88-vdW": 0.6, "RPBE": 0.65, "range": "0.08 eV, 13% of their mean size (0.03 eV without RPBE)"}, "reaction_energy_eV": {"rev-vdW-DF2": 0.06, "r²SCAN+rVV10": 0.03, "optB88-vdW": 0.12, "RPBE": 0.16, "range": "0.13 eV, of values near zero (0.09 eV without RPBE)", "signs": "too near zero to tell"}, "rates": {"about": "By transition-state theory, at kT/h over the highest in free energy of the top and the two sides, with no tunnelling, diffusion or count of equivalent paths. Where two fragments meet, a constant is per site, and is to be multiplied by both coverages. The adsorbate's atoms vibrate harmonically on a rigid slab, with imaginary modes and those under 50 cm⁻¹ raised to that, which understates the entropy of what is loosely bound.", "°C": [200, 300, 400], "forward": {"rev-vdW-DF2_zero_point_change_to_the_top_eV": -0.14, "rev-vdW-DF2_prefactor_over_the_top_at_300_°C_per_s": "1.0e+13", "log10_rate_constant_per_s": {"rev-vdW-DF2": [8.3, 9.2, 9.8], "r²SCAN+rVV10": [8.1, 9.0, 9.7], "optB88-vdW": [8.0, 9.0, 9.6], "RPBE": [7.5, 8.5, 9.3], "range": [0.8, 0.7, 0.5], "range_without_RPBE": [0.3, 0.2, 0.2]}}, "backward": {"rev-vdW-DF2_zero_point_change_to_the_top_eV": 0.0, "rev-vdW-DF2_prefactor_over_the_top_at_300_°C_per_s": "2.3e+13", "log10_rate_constant_per_s": {"rev-vdW-DF2": [7.8, 8.9, 9.6], "r²SCAN+rVV10": [7.4, 8.5, 9.3], "optB88-vdW": [8.2, 9.2, 9.8], "RPBE": [8.1, 9.1, 9.8], "range": [0.8, 0.7, 0.5], "range_without_RPBE": [0.8, 0.7, 0.5]}}}, "in_rev-vdW-DF2": {"apart": {"CH3C(CH)CH2*": "C to 1 Al and 1 Rh (×2); C to 1 Al", "CH3C(CH)CH*": "C to 1 Al and 2 Rh; C to 1 Rh; C to 1 Al and 1 Rh", "H*": "H to 1 Al and 2 Rh"}, "along_the_path": {"before": {"eV_against_the_top_on_the_structures_mesh": -0.54, "parting_C4–H6_Å": 1.13, "bonded": "C to 1 Al and 1 Rh (×2); C to 1 Al; H to 1 Rh"}, "top": {"eV_against_the_top_on_the_structures_mesh": 0.0, "parting_C4–H6_Å": 1.7, "bonded": "C to 1 Al and 1 Rh (×2); C to 1 Al; H to 1 Rh"}, "after": {"eV_against_the_top_on_the_structures_mesh": -0.2, "parting_C4–H6_Å": 2.42, "bonded": "C to 1 Al and 1 Rh (×2); C to 1 Al; H to 1 Al and 1 Rh"}}, "at_the_top": {"bonds_to_the_slab_Å": {"C1–Al(s)": [2.01], "C1–Rh(s)": [2.22], "C3–Al(s)": [2.44], "C4–Rh(s)": [2.13], "C4–Al(s)": [2.15], "H6–Rh(s)": [1.62]}, "own_bonds_Å": {"C1–C3": 1.43, "C3–C4": 1.42, "C3–C7": 1.51}, "bader_charge_e": -1.29, "bader_charges_e": {"C1": -0.76, "C3": -0.07, "C4": -0.56, "C7": 0.02}, "work_function_eV": {"clean": 5.05, "with_it": 4.42}, "d_band_centre_of_the_bonded_atoms_when_clean_eV": -1.61, "largest_move_of_a_slab_atom_Å": 0.15, "wavenumbers_cm-1": "765i 76 103 125 252 287 295 320 397 539 571 636 719 848 879 978 996 1090 1143 1292 1315 1345 1423 1435 1851 2934 2995 3006 3020 3025", "structure_Å": "C1 0.00 0.00 1.55; H2 0.86 -0.11 2.22; C3 -1.24 -0.36 2.16; C4 -2.50 -0.02 1.60; H5 -3.37 -0.31 2.20; H6 -2.86 1.64 1.51; C7 -1.22 -1.11 3.47; H8 -0.48 -1.92 3.44; H9 -2.20 -1.54 3.72; H10 -0.93 -0.42 4.28; Al(s) -0.16 1.34 0.06; Rh(s) 0.77 -1.21 -0.15; Al(s) -1.84 -1.26 -0.03; Rh(s) -2.83 1.27 -0.06"}}, "run_times": ["a search for a fragment's poses with the learned potential PET-MAD (74 atoms): 381 s on 16 vCPUs (Intel Xeon).", "a search for a step's saddles with the learned potential PET-MAD (74 atoms): 937 s on 16 vCPUs (Intel Xeon).", "rev-vdW-DF2 search for a saddle and its ends in our DFT code, with the learned potential PET-MAD choosing the steps, 2 runs (74 atoms): 265 to 394 s each on 16 vCPUs (AMD EPYC).", "rev-vdW-DF2 relaxation of a slab in our DFT code (64 atoms): 21 s on 16 vCPUs (AMD EPYC).", "rev-vdW-DF2 single point on a slab in our DFT code, with a search for lower electronic states, 3 runs (64 to 74 atoms): 12 to 636 s each on 16 vCPUs (AMD EPYC, Intel Xeon).", "r²SCAN+rVV10 single point on a slab in our DFT code, with a search for lower electronic states, 2 runs (64 to 74 atoms): 72 to 114 s each on 16 vCPUs (AMD EPYC).", "optB88-vdW single point on a slab in our DFT code, with a search for lower electronic states, 2 runs (64 to 74 atoms): 21 to 223 s each on 16 vCPUs (AMD EPYC, Intel Xeon).", "RPBE single point on a slab in our DFT code, with a search for lower electronic states, 2 runs (64 to 74 atoms): 18 to 36 s each on 16 vCPUs (AMD EPYC).", "searches for saddles and their ends with a learned potential, and not DFT (74 atoms): 13 s on one shared H100.", "rev-vdW-DF2 force constants of an adsorbate by finite differences in our DFT code, 2 runs (74 atoms): 284 to 293 s each on 16 vCPUs (AMD EPYC)."]}